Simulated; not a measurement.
{"property": "hyperfine couplings of a paramagnetic defect, as ESR and ENDOR would see them", "host": "diamond", "formula": "C", "defect": "a vacancy of C next to an interstitial H", "symbol": "v_C–H_i", "charge": -1, "spin_S": "1", "method": "Every coupling is calculated by DFT, and not measured, in the plane-wave PAW program VASP 6.6.1 (a patched build), with the tensors as in Szász, Hornos, Marsman and Gali (Phys. Rev. B 88, 075202). Each is under its method's name: the screened hybrid HSE06; DD-PBE0, an unscreened hybrid with a share of 1/ε∞ = 0.173 of exact exchange (with ε∞ from r²SCAN in our DFT code); the meta-GGA r²SCAN; or the GGA PBEsol. With less exact exchange a trapped carrier tends to spread further. The cell has 216 sites, on r²SCAN's lattice from our DFT code, with the Γ point alone, a cutoff of 400 eV and the PAW files C and H. The starting structure and the spin came from an earlier search over sites, shapes and spins, in r²SCAN and HSE06 in our DFT code. HSE06 relaxed it at that spin, aiming at forces under 0.05 eV/Å. Each method was then made self-consistent at that one structure and spin, from HSE06's orbitals. The contact term includes VASP's perturbative term for the core's polarisation at C, which VASP finds with a GGA's potential in every method. The calculation is scalar-relativistic, with no spin–orbit coupling, and so has no g shift and no orbital term. It has no vibrations either. Nuclear spins, moments and abundances are from EasySpin's table, after Stone (IAEA INDC(NDS)-0658 and 0650).", "lab_check": "For nuclei other than transition-metal guests' own, the method passed its check against 73 measured couplings of 45 centres: HSE06's median error in a coupling's size was 7%, with 65 within 30%. DD-PBE0's was 7%, r²SCAN's 10% and PBEsol's 19%. HSE06's median error in 16 measured quadrupole couplings' sizes was 8%, and 58 of 71 centres had the point group of their source's model. Signs weren't checked, and many of the measured values were read from abstracts or from others' tables. Another 8 measured centres have no finished calculation.", "known_error": "In tests in HSE06 on a few centres, the largest coupling of the atom with the most spin changed by up to 7% in a cell twice as large (5 centres, in SiC, AlN, Si₃N₄ and HfO₂), by up to 3% with a higher cutoff and finer grids (9 centres), and by under 1% when relaxed further (10). In the first two of those tests, weaker couplings changed by up to 11% and 6%. All of those were at the Γ point. For five more centres in smaller cells of InGaZnO₄, In₂O₃ and ZnO, three of them at a mean-value point, the higher cutoff and finer grids changed none by over 4%. In narrower gaps the spin reaches further, and the errors are larger: for Se⁺ in Si, in PBEsol, 512 sites on a mesh changed the nearest Si's coupling by about 20%, and a weaker one by over a factor of two. Each PAW file was tested on a few small radicals or free ions, against all-electron X2C in PySCF in the same functional, with the coupling's operator by our own code. Each isotope below has VASP's error in a for the worst test with s-like spin, and for the worst with pure p or d spin, whose a comes from polarisation alone, where there was such a test. Those errors are percentages of the all-electron HSE06 value, and a positive one lies on the side away from zero. With p or d spin, much of r²SCAN's and PBEsol's difference from HSE06 in a is this error in the core's treatment, so b and the atoms' spins compare the functionals more fairly. The field gradients weren't tested in that way. Quadrupole couplings of B, Zn, Ga, Ge and In may be somewhat off. Searching 61 defects again, with three times the random moves, found a lower state at 7 of their 183 stable charges (4%).", "definitions": "Couplings are for H = S·A·I, with the state's whole spin S, and include the sign of the isotope's magnetic moment. The isotropic part a is the contact term. The axial part b is half of the dipolar principal value of largest size, so an axial tensor has a + 2b along its axis and a − b across it. At g = 2, 28.0 MHz splits a line by 1 mT. Vzz is the electric field gradient's principal value of largest size, and η is |Vxx − Vyy|/|Vzz|. In the methods other than HSE06, b and Vzz are from the principal values whose axes lie nearest to HSE06's. An atom's spin is the net spin, in electrons, of all the space that is nearer to it than to any other atom, so a vacancy's is shared among its neighbours. The parts by angular momentum are those within its PAW sphere, which misses much of a diffuse orbital and can take in some of a neighbour's. Places are in Å from the defect's middle. They and the axes are in the Cartesian frame of the primitive cell below. A small v is a vacancy.", "notes": ["Another state, with Sz = 0, was relaxed too, and in HSE06 lies 0.29 eV above this one. That one has opposed spins, and so is a mixture of spin states, whose own energies usually lie further apart."], "structure_in_HSE06": {"in_words": "One H lies between the sites, with 1 C at 1.07 Å. A 4-fold site of C is empty, 0.60 Å from the H.", "atoms_as_element_x_y_z_spin": ["H 0.17 -0.17 0.17 0.09", "C 0.79 -0.79 0.79 -0.01", "C -1.14 1.14 0.76 0.49", "C -1.14 -0.76 -1.14 0.49", "C 0.76 1.14 -1.14 0.49", "C 1.63 -1.63 -0.16 0.00", "C 1.63 0.16 1.63 0.00", "C -0.16 -1.63 1.63 0.00"]}, "spin_on_all_atoms_by_element": {"HSE06": {"C": 1.91, "H": 0.09}, "DD-PBE0": {"C": 1.91, "H": 0.09}, "r²SCAN": {"C": 1.92, "H": 0.09}, "PBEsol": {"C": 1.9, "H": 0.1}}, "isotopes": {"¹H": {"I": "1/2", "γ/2π_MHz/T": 42.577, "natural_abundance_percent": 99.9885, "tests_on_radicals": {"with s-like spin": {"all_electron_a_in_HSE06_MHz": 1440, "VASP's_error_percent": {"HSE06": 0, "r²SCAN": 1, "PBEsol": 0}}}}, "¹³C": {"I": "1/2", "γ/2π_MHz/T": 10.708, "natural_abundance_percent": 1.07, "tests_on_radicals": {"with s-like spin": {"all_electron_a_in_HSE06_MHz": 288, "VASP's_error_percent": {"HSE06": 1, "r²SCAN": 9, "PBEsol": 5}}, "with pure p spin": {"all_electron_a_in_HSE06_MHz": 83.2, "VASP's_error_percent": {"HSE06": 5, "r²SCAN": 40, "PBEsol": 19}}, "VASP's_error_in_b_in_HSE06_percent": 3}}}, "about_the_shells": "No symmetry was imposed on the runs. The approximate point group has those of the crystal's operations that keep the nearby atoms within 0.07 Å (0.2 Å in a flexible network, if its bonds match), and the main spins and their couplings within 15%, in HSE06 or on a mesh if one was run. Spins and tensors are averaged over it, since the supercell and its k-point often have less symmetry than the defect. Where they split like nuclei by more than that, the group found is too low. A shell is the nuclei of one element that lie about as far from the defect's middle and whose principal values match within about 5% of the largest, by symmetry or by chance. Its values are their mean, and its place, neighbours and axis are those of one of them. Only the defect's own atoms, those with the most spin and the most strongly coupled are given, and none that lies nearly as close to the defect's image in the next cell. The values are for one frozen structure, whose spin can be gathered on fewer atoms than ESR finds. A real centre that hops or tunnels between like distortions shows their average, and one on another of the host's sites may differ.", "approximate_point_group": "C3v", "shells": [{"nucleus": "¹H", "count": 1, "role": "the defect's own", "place_Å": "0.17 -0.17 0.17", "from_the_nearest_atom_with_the_most_spin_Å": 1.95, "neighbours": "1 C at 1.07 Å", "spin_on_each_atom": {"HSE06": 0.093, "DD-PBE0": 0.093, "r²SCAN": 0.086, "PBEsol": 0.097}, "spin_in_its_sphere_in_HSE06": {"p": 0.002}, "isotropic_a_MHz": {"HSE06": 0.9, "DD-PBE0": 0.48, "r²SCAN": 2.47, "PBEsol": 0.05}, "axial_b_MHz": {"HSE06": -0.68, "DD-PBE0": -0.55, "r²SCAN": -0.72, "PBEsol": -0.25}, "principal_values_in_HSE06_MHz": [1.57, 1.57, -0.46], "axis_of_b_in_HSE06": "-0.58 0.58 -0.58"}, {"nucleus": "¹³C", "count": 3, "role": "the one with the most spin in HSE06", "place_Å": "-1.14 -0.76 -1.14", "neighbours": "3 C at 1.49 to 1.50 Å", "spin_on_each_atom": {"HSE06": 0.491, "DD-PBE0": 0.482, "r²SCAN": 0.489, "PBEsol": 0.451}, "spin_in_its_sphere_in_HSE06": {"s": 0.041, "p": 0.304}, "isotropic_a_MHz": {"HSE06": 116, "DD-PBE0": 110, "r²SCAN": 127, "PBEsol": 94.5}, "core's_part_of_a_in_HSE06_MHz": -31.0, "axial_b_MHz": {"HSE06": 27.6, "DD-PBE0": 27.2, "r²SCAN": 28.5, "PBEsol": 25.1}, "principal_values_in_HSE06_MHz": [171, 88.2, 88.0], "axis_of_b_in_HSE06": "0.57 0.60 0.57"}, {"nucleus": "¹³C", "count": 6, "place_Å": "-1.06 -2.50 -2.85", "from_the_nearest_atom_with_the_most_spin_Å": 2.44, "neighbours": "4 C at 1.54 to 1.55 Å", "spin_on_each_atom": {"HSE06": 0.03, "DD-PBE0": 0.03, "r²SCAN": 0.032, "PBEsol": 0.031}, "spin_in_its_sphere_in_HSE06": {"s": 0.004, "p": 0.019}, "isotropic_a_MHz": {"HSE06": 14.4, "DD-PBE0": 14.1, "r²SCAN": 15.8, "PBEsol": 13.7}, "core's_part_of_a_in_HSE06_MHz": -1.8, "axial_b_MHz": {"HSE06": 2.0, "DD-PBE0": 2.0, "r²SCAN": 2.09, "PBEsol": 1.98}, "principal_values_in_HSE06_MHz": [18.3, 12.4, 12.3], "axis_of_b_in_HSE06": "0.51 0.61 0.60"}, {"nucleus": "¹³C", "count": 3, "place_Å": "-2.86 2.86 0.71", "from_the_nearest_atom_with_the_most_spin_Å": 2.43, "neighbours": "4 C at 1.53 to 1.54 Å", "spin_on_each_atom": {"HSE06": 0.027, "DD-PBE0": 0.027, "r²SCAN": 0.029, "PBEsol": 0.028}, "spin_in_its_sphere_in_HSE06": {"s": 0.004, "p": 0.017}, "isotropic_a_MHz": {"HSE06": 13.1, "DD-PBE0": 13.0, "r²SCAN": 14.4, "PBEsol": 12.7}, "core's_part_of_a_in_HSE06_MHz": -1.66, "axial_b_MHz": {"HSE06": 1.82, "DD-PBE0": 1.83, "r²SCAN": 1.92, "PBEsol": 1.83}, "principal_values_in_HSE06_MHz": [16.8, 11.4, 11.2], "axis_of_b_in_HSE06": "-0.60 0.60 0.54"}, {"nucleus": "¹³C", "count": 3, "place_Å": "-1.96 0.17 -1.96", "from_the_nearest_atom_with_the_most_spin_Å": 1.49, "neighbours": "4 C at 1.49 to 1.55 Å", "spin_on_each_atom": {"HSE06": -0.007, "DD-PBE0": -0.006, "r²SCAN": -0.009, "PBEsol": 0.0}, "spin_in_its_sphere_in_HSE06": {"s": -0.003, "p": -0.013}, "isotropic_a_MHz": {"HSE06": -10.0, "DD-PBE0": -9.2, "r²SCAN": -10.3, "PBEsol": -7.37}, "core's_part_of_a_in_HSE06_MHz": 1.2, "axial_b_MHz": {"HSE06": 0.63, "DD-PBE0": 0.65, "r²SCAN": 0.67, "PBEsol": 0.69}, "principal_values_in_HSE06_MHz": [-10.8, -10.5, -8.76], "axis_of_b_in_HSE06": "0.71 -0.07 0.71"}, {"nucleus": "¹³C", "count": 1, "place_Å": "0.79 -0.79 0.79", "from_the_nearest_atom_with_the_most_spin_Å": 2.73, "neighbours": "1 H at 1.07 Å and 3 C at 1.51 Å", "spin_on_each_atom": {"HSE06": -0.005, "DD-PBE0": -0.004, "r²SCAN": -0.006, "PBEsol": -0.001}, "spin_in_its_sphere_in_HSE06": {"s": -0.002, "p": -0.005}, "isotropic_a_MHz": {"HSE06": -9.28, "DD-PBE0": -8.26, "r²SCAN": -9.29, "PBEsol": -5.89}, "core's_part_of_a_in_HSE06_MHz": 0.34, "axial_b_MHz": {"HSE06": 0.15, "DD-PBE0": 0.19, "r²SCAN": 0.15, "PBEsol": 0.23}, "principal_values_in_HSE06_MHz": [-9.43, -9.43, -8.98], "axis_of_b_in_HSE06": "-0.58 0.58 -0.58"}, {"nucleus": "¹³C", "count": 6, "place_Å": "-0.18 -1.59 -1.95", "from_the_nearest_atom_with_the_most_spin_Å": 1.5, "neighbours": "4 C at 1.50 to 1.55 Å", "spin_on_each_atom": {"HSE06": 0.004, "DD-PBE0": 0.005, "r²SCAN": 0.002, "PBEsol": 0.01}, "spin_in_its_sphere_in_HSE06": {"s": -0.002, "p": -0.007}, "isotropic_a_MHz": {"HSE06": -6.55, "DD-PBE0": -5.94, "r²SCAN": -6.49, "PBEsol": -4.64}, "core's_part_of_a_in_HSE06_MHz": 0.6, "axial_b_MHz": {"HSE06": 1.07, "DD-PBE0": 1.09, "r²SCAN": 1.12, "PBEsol": 1.11}, "principal_values_in_HSE06_MHz": [-7.84, -7.4, -4.4], "axis_of_b_in_HSE06": "-0.42 0.67 0.61"}], "zero_field_splitting": {"about": "It's for H = D(Sz² − S(S+1)/3) + E(Sx² − Sy²), and has only the electrons' magnetic dipole interaction, in one spin-polarised determinant. That leaves out spin–orbit coupling, which matters beside heavier atoms, or where two spins share one atom or a diatomic. It isn't corrected for spin contamination, which can change it by tens of per cent. A D or an E under about 150 MHz can be wholly the supercell's, and where E is near D/3, D's sign means little. Unless symmetry makes it zero, a small E beside a large D is rough, and is given only as a bound. It missed its check against 8 measured centres in diamond, SiC and h-BN: HSE06's median error in D's size was 42%, with 6 too large, and PBEsol's was 23%.", "D_MHz": {"HSE06": 3197, "DD-PBE0": 3115, "r²SCAN": 3078, "PBEsol": 2948}, "size_of_E_MHz": {"HSE06": 0, "DD-PBE0": 0, "r²SCAN": 0, "PBEsol": 0}, "axis_in_HSE06": "0.58 -0.58 0.58"}, "agreement_between_methods": {"about": "Each is against HSE06. The overlap is 1 − Σ|s − s′|/Σ(|s| + |s′|) over all atoms, and is 1 where their spins are the same. The counts and the mean are over the shells above that have a principal value of 5 MHz or more in HSE06, and the mean is of the changes' sizes, in the principal value whose axis lies nearest to that of HSE06's largest.", "DD-PBE0": {"overlap_of_the_atoms'_spins": 0.99, "shells_with_the_same_sign_of_a": "6 of 6", "same_strongest_shell": true, "mean_change_in_the_largest_principal_value_percent": 5}, "r²SCAN": {"overlap_of_the_atoms'_spins": 0.98, "shells_with_the_same_sign_of_a": "6 of 6", "same_strongest_shell": true, "mean_change_in_the_largest_principal_value_percent": 5}, "PBEsol": {"overlap_of_the_atoms'_spins": 0.94, "shells_with_the_same_sign_of_a": "6 of 6", "same_strongest_shell": true, "mean_change_in_the_largest_principal_value_percent": 17}}, "host_crystal": {"space_group": "Fd-3m", "primitive_cell_Å": ["0.0000 1.7799 -1.7799", "-1.7799 -1.7799 0.0000", "0.0000 1.7799 1.7799"], "supercell_matrix": [[-3, 0, 3], [-3, 0, -3], [-3, -6, -3]], "nearest_image_Å": 10.7}, "run_times": ["a rough start in PBEsol or PBEsol+U, an HSE06 relaxation, and the couplings in HSE06 and then in the three other methods, in VASP (216 atoms): 2,551 s on 16 vCPUs (AMD EPYC).", "a rough start in PBEsol or PBEsol+U and an HSE06 relaxation of the other state, in VASP (216 atoms): 1,453 s on 16 vCPUs (AMD EPYC)."]}